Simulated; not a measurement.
{"formula": "HfAlB4", "space_group": "P6/mmm", "property": "plasma frequency and Fermi velocity", "method": {"name": "r²SCAN", "program": "The DFT code and BoltzTraP2 26.3.1", "known_error": "In our tests on 28 metals, its plasma frequencies missed the measured ones by 13% in the median and were mostly too high, most of all in the magnets Fe and FeSn, at 1.7 and 2.6 times the measured."}, "notes": ["BoltzTraP2 interpolated the bands from 312 irreducible k-points. The sums over the Fermi surface are at 300 K, without spin–orbit coupling. The plasma frequency is Drude's, unscreened. All electrons are taken to have one mean free path λ, which isn't calculated. Correlations that make electrons heavier are left out."], "structure": {"cell": {"a": 3.042, "c": 6.893}, "sites": [["Hf", "1a", 0, 0, 0], ["Al", "1b", 0, 0, 0.5], ["B", "4h", "1/3", "2/3", 0.2654]], "relaxed_in": "r²SCAN", "starting_structure": "a calculated one from the Open Quantum Materials Database"}, "values": {"plasma_frequency_eV": 5.78, "rms_fermi_velocity_1e5_m_per_s": 7.4, "resistivity_times_mean_free_path_1e-16_ohm_m2": 12.3, "lowest_plasma_frequency_eV": 5.72, "highest_plasma_frequency_eV": 5.89, "resistivity_times_mean_free_path_along_best_axis_1e-16_ohm_m2": 12.0, "resistivity_times_mean_free_path_along_worst_axis_1e-16_ohm_m2": 12.9}, "ground_state": {"method": "r²SCAN", "program": "dft", "energy_above_hull_meV_per_atom": 91, "magnetic_order": "none"}, "notes_on_the_results": {"notes": ["The plasma frequency is 5.72 eV in the ab plane and 5.89 along c, with a root mean square of 5.78. On their own k-mesh, these sums have 0.21 states per eV and atom at the Fermi level.", "The resistivity times λ is 12.0 × 10⁻¹⁶ Ω m² in the ab plane and 12.9 along c, with a harmonic mean of 12.3."]}, "run_times": {"this_property": ["r²SCAN single point with band energies, 3 runs (6 atoms, 1,014 k-points): from 11 s (bands at 108 k-points) to 15 s (bands at 320 k-points) on 4 vCPUs (Intel Xeon), summing to 39 s.", "BoltzTraP2, band interpolation and Boltzmann transport, 2 runs (6 atoms, 2 bands): 7 s (108 irreducible k-points) and 7 s (312 irreducible k-points) on 4 vCPUs (AMD EPYC).", "Together these used 3.5 vCPU-minutes."]}}